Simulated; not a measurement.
{"formula": "SrLaGaO4", "space_group": "I4mm", "property": "piezoelectric response", "method": {"name": "r²SCAN, from the Berry phases and stresses of strained cells, the Born charges and the vibrations at Γ, at 0 K", "program": "dft", "known_error": "In our tests of r²SCAN on three crystals like wurtzite, d₃₃ was 2 to 20% from the measured one, and a soft crystal's coefficients, or those whose electrons' and atoms' parts largely cancel, can be much further off."}, "notes": ["The coefficients are the independent ones of one domain, in Voigt's notation, with x along a and y in the plane of a and b. e is for a held strain, and d for a free crystal. Both change sign in the inverted crystal.", "The remaining notes are on the crystal's structure and ground state.", "The gap in r²SCAN is typically 20 to 30% too narrow, by our tests."], "values": {"largest_longitudinal_e_C_per_m2": 1.59, "largest_longitudinal_d_pC_per_N": 11.5, "largest_shear_d_pC_per_N": 14.1, "size_of_hydrostatic_d_pC_per_N": 1.0, "largest_longitudinal_g_mV_m_per_N": 55.7, "largest_thickness_coupling_k2_percent": 5.2, "largest_shear_thickness_coupling_k2_percent": 5.3, "largest_clamped_film_e31f_C_per_m2": 1.15, "largest_harvesting_figure_GPa": 6.8, "e_C_per_m2": {"e15": 0.49, "e31": 0.38, "e33": -1.59}, "d_pC_per_N": {"d15": 5.7, "d31": 5.3, "d33": -11.5}, "elastic_constants_GPa": {"C11": 251, "C12": 84.9, "C13": 121, "C33": 249, "C44": 85.9, "C66": 87.8}}, "structure": {"cell": {"a": 3.849, "c": 12.575}, "sites": [["Sr", "2a", 0, 0, 0], ["La", "2a", 0, 0, 0.2836], ["Ga", "2a", 0, 0, 0.6353], ["O", "2a", 0, 0, 0.4739], ["O", "2a", 0, 0, 0.8068], ["O", "4b", 0, 0.5, 0.147]], "relaxed_in": "r²SCAN", "starting_structure": "a calculated one from the Materials Project"}, "ground_state": {"method": "r²SCAN", "program": "dft", "energy_above_hull_meV_per_atom": 0, "magnetic_order": "none"}, "notes_on_the_results": {"notes": ["The longitudinal e is largest in size along c, at −1.59 C/m². Of that, −0.11 comes from the electrons with the atoms held, and −1.48 from the atoms' shifts, which follow the vibration at 259 cm⁻¹ (81% O, by kinetic energy).", "A plate's most nearly longitudinal thickness vibration has a coupling k² of up to 5.2%, with the plate's normal along c. Along it, the static permittivity with the cell held is 20.8, and the stiffness against stretching is 249 GPa. A shear thickness vibration's k² is up to 5.3%, with the normal along (x, y, z) = (0.52, 0.00, 0.85). Its motion is along (x, y, z) = (0.84, 0.00, −0.55), with an e of 0.89 C/m² in size and a stiffness at zero field of 68.8 GPa. The static permittivity along that normal is 23.1.", "In a film that its substrate holds in the plane, the transverse coefficient e₃₁,f, which is the charge on its faces for a stretch in the plane, is up to 1.15 C/m² in size, with the film's normal along c. With that normal, e₃₁,f is +1.15 C/m² for any stretch in the plane. Of the +1.15, +0.12 comes from the electrons with the atoms held, and +1.03 from the atoms' shifts, to which the vibration at 259 cm⁻¹ (81% O, by kinetic energy) gives +1.06. The harvesting figure e₃₁,f²/ε is up to 6.8 GPa, with the normal along c, where the film's relative permittivity is 21.9.", "In size, the largest longitudinal d is 11.5 pC/N, along c. The largest voltage coefficient g of a plate with electrodes on its faces, which is d over the free crystal's permittivity, both along its normal, is 55.7 mV m/N, along c. The largest shear coefficient of any cut is 14.1 pC/N in size, with the field along any direction 33° from c, and the shear in a plane that contains the field. The hydrostatic coefficient, which is the polarisation that an equal pressure on all sides gives, is 1.0 pC/N in size. For a field along the polar axis, in whichever sense gives the larger result, the least of the three principal strain coefficients is −5.3 pC/N."]}, "run_times": {"this_property": ["r²SCAN DFPT Γ-point phonons, permittivity and Born charges with their ground state (7 atoms, 100 k-points, further k-points of its own for the field's response): 29 s on 4 vCPUs (AMD EPYC).", "r²SCAN single point with Berry-phase polarisation, 5 runs (7 atoms, 7×7×7 k-mesh): 9 to 16 s each on 4 vCPUs (AMD EPYC), summing to 62 s.", "Together these used 6.1 vCPU-minutes."]}}